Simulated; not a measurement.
{"formula": "FeBO3", "space_group": "R-3c", "property": "a magnetic insulator's quasiparticle gap, and each spin's band edges", "method": {"name": "spin-polarised G₀W₀, starting from the crystal as relaxed in r²SCAN+U (U = 2.5 eV on Fe)", "program": "VASP 6.6.1; our DFT code", "settings": {"start": "HSE06"}, "as_run": ["G₀W₀ from HSE06, by VASP, on its structure and magnetic order from r²SCAN+U, with the screening's full dependence on frequency and without spin–orbit coupling or phonons. The d orbitals of Fe are filled as in the ground state, but neither HSE06 nor G₀W₀ has a U.", "The shifts are those of like states in PBEsol+U, at the edges' k-points and others near them in energy. They are found in a fixed potential, so any reordering of the d orbitals is left out."], "by_quantity": ["band gap, least direct gap: G₀W₀ from HSE06", "band gap: G₀W₀ from HSE06 with spin–orbit coupling"], "spin_orbit_shift_from": {"band gap": "PBEsol+U"}, "in_general": "One step of many-body perturbation theory corrects each spin's band edges, in the ground state's magnetic order. Multiplets and phonons are left out, as is spin–orbit coupling unless named. Against 15 magnets' measured, mostly optical gaps, G₀W₀ from r²SCAN missed by 0.35 eV on average. From HSE06 it was near for Mn²⁺, and otherwise 0.8–1.8 eV too wide. In one more, nearly gapless in r²SCAN, both were far too narrow. VASP calculates every self-energy. Our own scripts extrapolate its results in mesh and basis, carry the basis's effect from state to state by a fit, interpolate between k-points, and add spin–orbit shifts from r²SCAN+U, or else PBEsol+U.", "caveats": ["In tests on several magnets, a second GW code with other pseudopotentials gave gaps up to 0.6 eV wider or narrower, which the stated numerical error doesn't cover."]}, "notes": ["G₀W₀ from HSE06, by VASP, on its structure and magnetic order from r²SCAN+U, with the screening's full dependence on frequency and without spin–orbit coupling or phonons. The d orbitals of Fe are filled as in the ground state, but neither HSE06 nor G₀W₀ has a U."], "structure": {"cell": {"a": 4.633, "c": 14.535}, "sites": [["Fe", "6b", 0, 0, 0], ["B", "6a", 0, 0, 0.25], ["O", "18e", 0.2972, 0, 0.25]], "relaxed_in": "r²SCAN+U (U = 2.5 eV on Fe)", "starting_structure": "a measured one from the Crystallography Open Database"}, "values": {"band_gap_by_G₀W₀_from_HSE06_in_eV": 4.87, "least_direct_gap_within_one_spin_by_G₀W₀_from_HSE06_in_eV": 4.87, "splitting_of_the_conduction_edge_between_the_spins_by_G₀W₀_from_HSE06_in_eV": 0, "splitting_of_the_valence_edge_between_the_spins_by_G₀W₀_from_HSE06_in_eV": 0, "edges_in_opposite_spins_by_G₀W₀_from_HSE06": false, "band_gap_of_the_HSE06_run_from_which_G₀W₀_starts_in_eV": 3.66, "margin_from_the_conduction_edge_up_to_the_lowest_empty_d_level_by_G₀W₀_from_HSE06_in_eV": 0, "band_gap_by_G₀W₀_from_HSE06_with_spin–orbit_coupling_in_eV": 4.86, "splitting_of_the_conduction_edge_between_the_spins_by_G₀W₀_from_HSE06_with_spin–orbit_coupling_in_eV": 0, "margin_from_the_conduction_edge_up_to_the_lowest_empty_d_level_by_G₀W₀_from_HSE06_with_spin–orbit_coupling_in_eV": 0}, "notes_on_the_results": {"notes": ["Band gap by G₀W₀: 4.87 eV, direct, at the zone-boundary point k = (0.5, 0, 0.5). Other k-points, in another valley or along a flat band, lie so near an edge in energy that whether the gap is direct is too close to tell. Here k is in the reciprocal axes of the conventional cell.", "By their charge within the atoms' spheres, the states at the top are 71% O p and 12% Fe d, and those at the bottom 83% Fe d. In these runs HSE06's own gap is 3.66 eV. The electrons' permittivity ε∞, in the RPA on HSE06's orbitals, is 3.7 on the finest mesh. The quasiparticles' weights Z are 0.77 at the top and 0.70 at the bottom.", "Convergence: meshes of 8 and 16 k-points, with the screening and the empty bands cut off at 100 eV, put the two edge states 4.92 eV apart. Extrapolating the mesh changes that by 0.00 eV, and extrapolating the basis by −0.05 eV. These steps are numerical, and only their sum is G₀W₀'s gap. The basis's effect was found by G₀W₀ from r²SCAN+U on a coarse mesh, with cutoffs of up to 400 eV, and carried to these states by a fit on their orbitals. The gap's numerical error is about ±0.13 eV, mostly from the basis.", "With spin–orbit coupling and the spins along c, the gap is 4.86 eV. The shifts are those of like states in PBEsol+U, at the edges' k-points and others near them in energy. They are found in a fixed potential, so any reordering of the d orbitals is left out. Self-consistent r²SCAN+U was tried first, but didn't finish, or didn't reach this state or find its like levels."], "on_the_method": {"caveats": ["The gap's numerical error is about ±0.13 eV, mostly from the basis."], "uncertainty_of_the_calculation": {"band gap": "0.13 eV"}}}, "run_times": {"this_calculation": ["Our DFT code, r²SCAN+U single point with band energies (10 atoms, 448 k-points, bands at 2 k-points, spin-polarised): 33 s on 4 vCPUs (Intel Xeon)."]}}